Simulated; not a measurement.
{"formula": "K4Nb6O17", "space_group": "Pnma", "property": "relaxed structure and ground state", "method": {"name": "PBE", "program": "VASP 6.6.1", "in_general": "The crystal is relaxed with density functional theory in VASP, a plane-wave PAW code, using PBE, a GGA functional, with spin. DFT starts from a learned potential's guess (PET-MAD or PET-OMat) where that lies near the starting structure, and from the starting structure too where the guess goes far. A few collinear magnetic orders are tried wherever a moment survives, and the relaxation keeps the starting symmetry unless such an order lowers it. All this is at 0 K, for perfectly ordered crystals, without zero-point energy, spin–orbit coupling, a Hubbard U or long-range dispersion forces. VASP gives the energies, forces and stresses, and our own optimiser moves the atoms and the cell, with the stress corrected for the finite cutoff."}, "values": {"volume_Å3_per_atom": 16.1, "density_g_per_cm3": 3.77, "formation_energy_eV_per_atom": -2.593, "band_gap_eV": 2.83, "least_direct_gap_eV": 2.83, "magnetic_order": "none"}, "structure": {"cell": {"a": 33.65, "b": 7.882, "c": 6.554}, "sites": [["K", "4c", 0.0179, 0.25, 0.2277], ["K", "4c", 0.0825, 0.25, 0.6661], ["K", "4c", 0.2178, 0.25, 0.3329], ["K", "4c", 0.2818, 0.25, 0.8354], ["Nb", "4c", 0.4052, 0.25, 0.3513], ["Nb", "4c", 0.4506, 0.25, 0.8079], ["Nb", "8d", 0.1256, 0.007, 0.2272], ["Nb", "8d", 0.1738, 0.0028, 0.7832], ["O", "4c", 0.0022, 0.25, 0.6347], ["O", "4c", 0.1199, 0.25, 0.2049], ["O", "4c", 0.1682, 0.25, 0.7644], ["O", "4c", 0.3431, 0.25, 0.2745], ["O", "4c", 0.3805, 0.25, 0.6886], ["O", "4c", 0.4294, 0.25, 0.1005], ["O", "4c", 0.4541, 0.25, 0.5054], ["O", "8d", 0.0683, 0.5117, 0.2993], ["O", "8d", 0.1083, 0.5128, 0.9026], ["O", "8d", 0.1485, 0.0025, 0.4848], ["O", "8d", 0.1784, 0.5007, 0.0801], ["O", "8d", 0.2241, 0.5231, 0.7023]], "relaxed_in": "PBE", "starting_structure": "a measured one from the Crystallography Open Database", "before_relaxation": {"space_group": "Pna2_1", "cell": {"a": 33.21, "b": 6.46, "c": 7.83}, "sites": [["K", "4a", 0.0214, 0.2052, 0], ["K", "4a", 0.0819, 0.6661, 0.0043], ["K", "4a", 0.2177, 0.3547, 0.0033], ["K", "4a", 0.2209, 0.3489, 0.5058], ["Nb", "4a", 0.0499, 0.3198, 0.4928], ["Nb", "4a", 0.0954, 0.8631, 0.4925], ["Nb", "4a", 0.1252, 0.2442, 0.7553], ["Nb", "4a", 0.1272, 0.2325, 0.2395], ["Nb", "4a", 0.1741, 0.7941, 0.2464], ["Nb", "4a", 0.1741, 0.7983, 0.7542], ["O", "4a", 0.004, 0.6252, 0.9784], ["O", "4a", 0.0426, 0.017, 0.5188], ["O", "4a", 0.0683, 0.29, 0.24], ["O", "4a", 0.068, 0.3289, 0.7314], ["O", "4a", 0.0737, 0.6126, 0.4762], ["O", "4a", 0.1026, 0.9271, 0.2657], ["O", "4a", 0.1099, 0.9082, 0.7353], ["O", "4a", 0.1169, 0.2186, 0.9975], ["O", "4a", 0.1209, 0.1888, 0.4943], ["O", "4a", 0.1445, 0.5024, 0.7411], ["O", "4a", 0.1536, 0.4838, 0.2353], ["O", "4a", 0.1561, 0.777, 0.5152], ["O", "4a", 0.1676, 0.7673, 0.0042], ["O", "4a", 0.1783, 0.0952, 0.7489], ["O", "4a", 0.1902, 0.0843, 0.2451], ["O", "4a", 0.2219, 0.7217, 0.7111], ["O", "4a", 0.2279, 0.7214, 0.268]]}}, "measured": ["The calculation began from the structure of COD 1001842 (Gasperin and Bihan, Journal of Solid State Chemistry, 1982, doi:10.1016/0022-4596(82)90251-1)."], "notes_on_the_results": {"notes": ["Relaxed K₄Nb₆O₁₇: space group Pnma, 108 atoms in the primitive cell, 16.10 Å³ per atom, 3.77 g/cm³", "The crystal began in space group Pna2_1 with 108 atoms in the primitive cell, and ended within 0.03 Å of this higher symmetry.", "Neighbours: K1 has 5 O (4 at 2.64 to 2.72 and 1 at 3.18 Å) [1 more O at 3.43 Å]. K2 has 9 O at 2.71 to 3.27 Å [1 more O at 3.75 Å]. K3 has 9 O at 2.78 to 3.28 Å [1 more O at 3.40 Å]. K4 has 8 O at 2.91 to 3.23 Å [2 more O at 3.46 to 3.54 Å]. Nb1 and Nb3 have 6 O at 1.84 to 2.36 Å [NbO₆ octahedron, uneven bonds, angles 76 to 105°]. Nb2 has 6 O (5 at 1.78 to 2.05 and 1 at 2.49 Å) [NbO₆ octahedron, uneven bonds, angles 72 to 109°]. Nb4 has 6 O at 1.79 to 2.34 Å [NbO₆ octahedron, uneven bonds, angles 73 to 103°]. O1 has 1 Nb at 1.78 Å and 2 K at 2.71 and 2.72 Å. O2 and O6 have 2 Nb at 1.84 to 2.05 Å (166 to 174° apart) and 1 K at 3.18 to 3.27 Å. O3 has 2 Nb at 1.96 Å (167° apart) and 2 K at 2.96 and 3.28 Å. O4 has 3 Nb (2 at 2.07 and 1 at 2.15 Å). O5 has 4 Nb (2 at 2.05, 1 at 2.36 and 1 at 2.49 Å, the nearest two 162° apart). O7 has 2 Nb at 1.93 and 1.99 Å (118° apart) and 1 K at 2.64 Å. O8 has 2 Nb at 1.98 and 1.99 Å (113° apart) and 2 K at 2.71 and 3.20 Å. O9 has 3 Nb (1 at 1.95, 1 at 2.21 and 1 at 2.34 Å) and 1 K at 2.73 Å. O10 has 2 Nb at 1.86 and 2.13 Å (178° apart) and 3 K (1 at 3.19, 1 at 3.20 and 1 at 3.23 Å). O11 has 2 Nb at 1.95 and 2.02 Å (114° apart) and 2 K at 2.90 and 2.91 Å. O12 has 1 Nb at 1.79 Å and 4 K at 2.78 to 3.25 Å. The shortest Nb–Nb distance is 3.31 Å, K–K 3.60 Å and K–Nb 3.71 Å.", "DFT ends in this structure both from the starting structure and from a learned potential's guess.", "Formation energy: −2.593 eV per atom, from bcc K (space group Im-3m), bcc Nb (space group Im-3m) and O₂ molecules.", "Magnetism: no moments survive from a start with parallel spins.", "Band gap (PBE): 2.83 eV, direct, at Γ. The valence bands are as high at a point near k = (0, 0, 0.2), to within 0.01 eV. Here k is in the reciprocal axes of the conventional cell."]}, "run_times": {"this_calculation": ["The learned potential PET-MAD, first guess at the structure, which DFT may not use (108 atoms): 39 s on 4 vCPUs (AMD EPYC).", "VASP, PBE single point, 2 runs (108 atoms, 9 k-points, spin-polarised, light settings): 2.1 to 2.6 h each on 32 vCPUs (AMD EPYC).", "The learned potential PET-OMat, finite-difference Hessian to precondition DFT's relaxation, 3 runs (108 atoms): 45 to 53 s each on 4 vCPUs, summing to 2.4 min.", "VASP, PBE relaxation, 3 runs (108 atoms): from 3.3 h (18 k-points, 2 steps) to 9.4 h (9 k-points, 10 steps) on 32 vCPUs, summing to 22 h.", "VASP, PBE single point with band energies, unfinished (108 atoms, 12 k-points): 10 h on 32 vCPUs (AMD EPYC).", "VASP, PBE single point with band energies (108 atoms, 18 k-points, bands at 60 k-points): 8.6 h on 32 vCPUs (AMD EPYC).", "Together these used 1439 vCPU-hours."]}}